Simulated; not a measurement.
{"formula": "Rb2Ho2NpSe6", "space_group": "C2/m", "property": "magnetic ground state among collinear orders", "method": {"name": "r²SCAN+rVV10", "program": "Our DFT code, and our DFT code for spin–orbit coupling", "known_error": "On compounds of Ce, Yb and the actinides in our tests, it told rightly whether a magnet has a net moment or is an antiferromagnet in 29 of 41, and gave moments to 30 of 43 that have no magnetic order."}, "notes": ["The moments are spins alone, and a site's is that within a sphere whose radius is about 0.4 of its atom's shortest bond.", "A label such as Se1 counts that element's sites, in the structure's order.", "The values with spin–orbit coupling rest on a further run, with no atom moved and the spins started along c. All the others leave it out. A small change in an actinide's spin doesn't show that the coupling matters little.", "Ho is calculated as trivalent, with its 4f electrons held in the core, so their moment and levels are left out. Its PAW file is pslibrary's, regenerated with an added f projector that was set by agreement with VASP.", "A partly filled 5f shell has several states in r²SCAN, and a calculation can end in one that is up to 0.1 eV per atom above the lowest, with another gap and another ranking of the magnetic orders.", "The moments on neptunium are the spins alone, without the orbital moment, which opposes the spin and is usually as large or larger. The real moments on neptunium, and their order, may be quite different, or they may vanish.", "r²SCAN puts the filled 5f levels of neptunium too high and the empty ones too low, so the real gap may be much wider than r²SCAN's.", "With spin–orbit coupling a gap in r²SCAN+rVV10 is usually too narrow, so it needn't be nearer the real one than the gap without.", "The nearest spins form triangles, whose three spins can't all be opposed. So a non-collinear order, which this search leaves out, may be lower."], "caution": "Some of these results are doubtful; see the notes after them.", "values": {"magnetic_order_without_4f_moments": "antiferromagnetic", "kind_of_order_is_decided_in_this_method": true, "net_moment_without_4f_moments_μB_per_formula_unit": 0.0, "site_moments_without_4f_moments_μB": {"Np": [3.05, -3.05], "Se1": [0.03, -0.03], "Se2": [0.03, -0.03]}, "with_spin_orbit": {"sizes_of_spin_moments_without_4f_moments_μB": {"Np": 2.88}}, "without_it_on_the_same_k_points": {"sizes_of_spin_moments_without_4f_moments_μB": {"Np": 3.04}}, "list_of_orders": [{"order": "the ground state's order (spins opposed in 2/3 of the Np–Np pairs at 7.14 Å and all at 8.40 Å)", "energy_meV_per_magnetic_atom": -1.3}, {"order": "spins opposed in 2/3 of the Np–Np pairs at 7.14 Å and none at 8.40 Å", "energy_meV_per_magnetic_atom": -1.1}, {"order": "parallel spins", "energy_meV_per_magnetic_atom": 0}, {"order": "spins opposed in none of the Np–Np pairs at 7.14 Å and all at 8.40 Å", "energy_meV_per_magnetic_atom": 0.4}]}, "structure": {"cell": {"a": 7.141, "b": 12.374, "c": 8.398, "beta": 106.67}, "sites": [["Rb", "4g", 0, 0.1681, 0], ["Ho", "4h", 0, 0.3334, 0.5], ["Np", "2c", 0, 0, 0.5], ["Se", "4i", 0.2665, 0, 0.3067], ["Se", "8j", 0.2311, 0.1655, 0.6935]], "relaxed_in": "r²SCAN+rVV10", "starting_structure": "a calculated one from the Alexandria database"}, "ground_state": {"method": "r²SCAN+rVV10", "program": "Our DFT code, and our DFT code for spin–orbit coupling", "energy_above_hull_meV_per_atom": 10}, "notes_on_the_results": {"notes": ["By their coarse meshes of k-points, the list's energies can be several meV off.", "Spins are opposed in 2/3 of the Np–Np pairs at 7.14 Å and in all at 8.40 Å. With its spins parallel, the net moment is 3.00 μB per formula unit, which counts the spin outside the spheres too. The spins lie 7.1 Å or more apart and hardly couple, so they would be paramagnetic at all but the lowest temperatures.", "This is the lowest state found from six collinear starts. The list's distances and energies, per Np, are from rougher runs with fewer k-points, on the structure relaxed from parallel spins. With the full k-points, and relaxed only where that promised a gain, this state lies 1.1 meV per Np below parallel spins. Relaxing this order promised next to no gain, so its structure is the one to which the parallel start relaxed.", "The earlier builds can't add it with PAW files that hold 4f electrons in the core. The runs started from the ground state's moments, but not from its filling of the f orbitals, and may have ended in another. The two runs' gaps are 1.38 eV with the coupling and 1.54 eV without it, and the gap that is given adds that change to the ground state's own. The run with the coupling was started afresh, and also from the state without it. The starts ended within 0.1 meV per atom of each other, and the first is given."]}}